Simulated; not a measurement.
{"formula": "W2Cr", "space_group": "I4/mmm", "property": "orbital make-up of the electronic states", "method": {"name": "r²SCAN, with Löwdin's projections of the states", "program": "our DFT code", "known_error": "In our tests on 61 crystals, our DFT code and VASP agreed within 0.05 eV on a centre and 1 point on a share nine times in ten, but another choice of orbitals often changes a share by 10 to 60% of itself, and typically moves a centre by 0.1 eV, or by 0.3 for an early metal's d and 0.7 for a metal's p."}, "notes": ["Our DFT code projects the states on free atoms' orbitals, made orthogonal by Löwdin's method, and our own script averages over energy, so counts and shares are approximate.", "A shell's centre is the mean energy of the middle 80% of its filled states, over all its element's atoms, and its marks are the means around their 10% and 90% points. Its count includes its share of the bonds, so a formally empty shell has one too.", "Energies are from the Fermi level, and states are counted down to −17 eV. A shell may have gaps between its marks, so its centre is a mean and needn't be a level. Weight in a distant band can pull a mark far out, and the centre too.", "Densities of states are of both spins, and are converged to about 5%, except beside narrow peaks and in dips. Those at the Fermi level are averaged over about 0.1 eV, so beside a steep edge they take in its tail.", "The rest of the states lies in shells that aren't named, such as most elements' outer s, or in no orbital, as between the atoms. Most metals' empty p shells aren't projected on, so their neighbours' counts and shares take in part of that weight.", "These states are calculated without spin–orbit coupling, which would split W 5d.", "The remaining notes are on the crystal's structure and ground state.", "r²SCAN puts the magnetic metals Cr, Fe and Co too low in energy beside many of their compounds, so one that has been made can seem unstable, most of all where that element is among its competing phases."], "values": {"filled_shells": {"W 5d": {"electrons_per_atom": 4.9, "centre_eV": -3.17, "lower_mark_eV": -5.3, "upper_mark_eV": -1.2}, "Cr 3d": {"electrons_per_atom": 5.2, "centre_eV": -2.42, "lower_mark_eV": -4.6, "upper_mark_eV": -1.0}}, "states_at_the_fermi_level_per_eV_per_atom": 0.47, "mean_states_per_eV_per_atom_in_ranges_from_the_fermi_level": {"−1.5 to 0 eV": 0.61, "−0.3 to 0 eV": 0.44, "0 to 0.3 eV": 0.54, "0 to 1.5 eV": 1.15}, "shares_at_the_fermi_level_percent": {"W 5d": 53, "Cr 3d": 37, "the rest": 11}, "states_at_the_fermi_level_per_eV_per_atom_of_its_element": {"W 5d": 0.37, "Cr 3d": 0.51}}, "structure": {"cell": {"a": 3.072, "c": 9.199}, "sites": [["W", "4e", 0, 0, 0.3382], ["Cr", "2a", 0, 0, 0]], "relaxed_in": "r²SCAN", "starting_structure": "a calculated one from the Alexandria database"}, "ground_state": {"method": "r²SCAN", "program": "our DFT code", "energy_above_hull_meV_per_atom": 146, "magnetic_order": "none"}, "notes_on_the_results": {"notes": ["Within 1.5 eV of the Fermi level the density of states, per eV and atom and averaged over about 0.1 eV, is highest (2.50) at the upper end of that range. Within 1.5 eV of the Fermi level it is lowest (0.36) at −0.70 eV."]}, "run_times": {"this_property": ["Our DFT code, r²SCAN single point with density of states (3 atoms, 12×12×12 k-mesh, 22×22×22 k-mesh for the density of states): 29 s on 4 vCPUs (Intel Xeon)."]}}